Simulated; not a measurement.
{"formula": "CsIn4Cl5", "space_group": "C2/m", "property": "band gap", "method": {"name": "HSE06, without phonons or spin–orbit coupling, but for the values that name the coupling", "program": "dft", "known_error": "In our tests on 31 oxides and halides of Zn, Cd, Ga, In, Ge, Sn or Sb, HSE06's gap was nearly always narrower than the measured one, by 0.55 eV on average."}, "notes": ["Coordinates of k are in the reciprocal axes of the conventional cell."], "structure": {"cell": {"a": 15.002, "b": 4.653, "c": 10.791, "beta": 117.89}, "sites": [["Cs", "2a", 0, 0, 0], ["In", "4i", 0.199, 0, 0.7907], ["In", "4i", 0.4001, 0, 0.5953], ["Cl", "2c", 0, 0, 0.5], ["Cl", "4i", 0.2099, 0, 0.3313], ["Cl", "4i", 0.376, 0, 0.0936]], "relaxed_in": "r²SCAN+rVV10", "starting_structure": "a calculated one from the Alexandria database"}, "values": {"band_gap_eV": 2.6, "gap_type": "indirect", "valence_top_at": "zone-boundary point k = (0.5, 0.5, −0.5)", "conduction_bottom_at": "zone-boundary point k = (0, 0, 0.5)", "least_direct_gap_eV": 2.66, "least_direct_gap_at": "zone-boundary point k = (0, 0, 0.5)", "band_gap_with_spin_orbit_eV": 2.58}, "ground_state": {"method": "r²SCAN+rVV10", "program": "dft", "energy_above_hull_meV_per_atom": 120, "band_gap_eV": 2.09, "magnetic_order": "none"}, "notes_on_the_results": {"notes": ["The gap with spin–orbit coupling is HSE06's, less the 0.02 eV that the coupling takes from the gap in r²SCAN on this structure."]}, "run_times": {"this_property": ["HSE06 single point with band energies (10 atoms, 30 k-points, bands at 6 k-points): 19 s on 16 vCPUs (Intel Xeon).", "r²SCAN single point, 2 runs (10 atoms): 10 s (30 k-points) and 26 s (120 k-points) on 4 vCPUs (Intel Xeon).", "r²SCAN single point with band energies (10 atoms, 30 k-points, bands at 91 k-points): 15 s on 16 vCPUs (Intel Xeon).", "r²SCAN single point with band energies, 2 runs (10 atoms, 30 k-points): 17 s (bands at 26 k-points) and 32 s (bands at 50 k-points) on 4 vCPUs (Intel Xeon).", "r²SCAN+SOC single point with band energies (10 atoms, 30 k-points, with a search for the band edges over many further k-points): 34 s on 16 vCPUs (Intel Xeon).", "Together these used 24 vCPU-minutes.", "Of these, the runs added for a study of the band edges with spin–orbit coupling (methods run: r²SCAN, r²SCAN+SOC) used 19 vCPU-minutes.", "A calculation may also rest on runs that weren't added for it."]}}